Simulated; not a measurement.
{"formula": "ZnInRhO4", "space_group": "Imma", "property": "phonon spectrum", "method": {"name": "harmonic phonons by finite displacements in r²SCAN", "program": "The DFT code for the forces and phonopy 4.13 for the interpolation, with our own scripts for the force constants and sums", "known_error": "In our tests of r²SCAN on insulators without moments, the highest optical frequency at Γ, without any longitudinal shift, was typically 1.3% from the measured one (91 crystals) and the entropy at 298 K 1.2% (62), with nine in ten within about 6 and 4%, but one soft polar mode was 30% too low."}, "notes": ["The force constants are from frozen waves at 5 distinct wavevectors, on a superlattice that is at least 12 Å across.", "The LO–TO splitting is from Born charges and ε∞ found by perturbation theory with r²SCAN.", "The optical frequencies at Γ are without the shift of the longitudinal modes.", "The sums over the modes are given whether or not the crystal survives to each temperature, and leave out anharmonicity and thermal expansion.", "An instability between the calculated wavevectors could be missed, as could a weak one to a uniform strain.", "The Debye temperature is that of a Debye spectrum with the same mean frequency, and can lie far from the usual one, which rests on the sound waves.", "The dispersion's lines are in the reciprocal axes of the conventional cell, and run from Γ up to the wave that doubles the primitive cell. A point with * is interpolated, which is least sure for the lowest branches, and can make a real mode imaginary. At ζ = 0 the longitudinal modes have their shift for that direction.", "Wavevectors q are in the reciprocal axes of the conventional cell.", "The remaining notes are on the crystal's structure and ground state.", "The gap of an oxide of Zn, Cd, In or tetravalent Sn in r²SCAN is often half the real one."], "structure": {"cell": {"a": 6.138, "b": 6.215, "c": 8.686}, "sites": [["Zn", "4e", 0, 0.25, 0.6192], ["In", "4a", 0, 0, 0], ["Rh", "4c", 0.25, 0.25, 0.25], ["O", "8h", 0, 0.0243, 0.2501], ["O", "8i", 0.2402, 0.25, 0.0122]], "relaxed_in": "r²SCAN", "starting_structure": "a calculated one from the Alexandria database"}, "values": {"has_imaginary_modes": false, "highest_frequency_cm-1": 640, "optical_frequencies_at_gamma_cm-1": [106, 112, 130, 147, 149, 155, 162, 167, 186, 194, 220, 229, 265, 273, 321, 349, 370, 393, 424, 432, 439, 443, 448, 454, 460, 464, 471, 483, 484, 490, 502, 525, 532, 533, 535, 542, 552, 621, 622], "highest_longitudinal_frequency_at_gamma_cm-1": 640, "frequencies_at_zone_boundary_cm-1": {"q = (1/2, 0, 1/2)": [73, 78, 100, 110, 121, 128, 142, 142, 155, 173, 186, 192, 214, 221, 224, 226, 234, 285, 373, 386, 393, 396, 421, 432, 447, 453, 458, 473, 484, 485, 497, 505, 512, 512, 524, 527, 529, 542, 578, 584, 605, 631], "q = (0, 1/2, 1/2)": [74, 80, 91, 94, 133, 138, 145, 162, 162, 163, 181, 188, 206, 215, 227, 248, 253, 314, 387, 405, 405, 417, 432, 434, 448, 448, 466, 466, 469, 477, 477, 498, 500, 501, 515, 526, 535, 545, 550, 574, 612, 636], "q = (0, 0, 1)": [80, 84, 113, 119, 123, 131, 134, 157, 159, 169, 186, 192, 207, 225, 225, 240, 255, 305, 379, 409, 411, 420, 424, 430, 442, 450, 460, 463, 475, 475, 476, 478, 499, 513, 524, 533, 533, 543, 547, 569, 612, 631], "q = (1/2, 1/2, 0)": [94, 94, 106, 106, 142, 142, 146, 146, 175, 175, 198, 198, 204, 204, 224, 224, 249, 249, 387, 387, 421, 421, 428, 428, 448, 448, 467, 467, 478, 478, 494, 494, 510, 510, 524, 524, 535, 535, 589, 589, 600, 600]}, "dispersion_cm-1": {"(ζ, 0, 0)": {"ζ = 0": [0, 0, 0, 106, 112, 130, 149, 151, 155, 167, 172, 186, 194, 220, 229, 265, 273, 321, 349, 370, 393, 424, 432, 439, 446, 448, 454, 460, 464, 471, 484, 490, 502, 520, 525, 532, 533, 535, 542, 621, 622, 626], "ζ = 1/2*": [69, 79, 111, 117, 120, 124, 129, 154, 156, 171, 179, 202, 205, 214, 225, 227, 241, 285, 369, 381, 397, 398, 434, 435, 438, 455, 462, 474, 475, 481, 483, 506, 515, 518, 520, 522, 529, 550, 577, 591, 601, 627], "ζ = 1": [80, 84, 113, 119, 123, 131, 134, 157, 159, 169, 186, 192, 207, 225, 225, 240, 255, 305, 379, 409, 411, 420, 424, 430, 442, 450, 460, 463, 475, 475, 476, 478, 499, 513, 524, 533, 533, 543, 547, 569, 612, 631]}, "(0, ζ, 0)": {"ζ = 0": [0, 0, 0, 109, 112, 133, 147, 149, 155, 162, 167, 186, 194, 229, 250, 265, 273, 321, 349, 370, 393, 424, 432, 439, 443, 454, 460, 464, 471, 483, 484, 490, 502, 512, 532, 533, 535, 542, 552, 585, 621, 622], "ζ = 1/2*": [71, 78, 93, 117, 133, 140, 144, 158, 159, 169, 172, 178, 196, 234, 236, 245, 246, 314, 382, 411, 413, 424, 428, 445, 446, 446, 456, 459, 463, 474, 475, 497, 498, 507, 515, 530, 539, 545, 552, 567, 622, 624], "ζ = 1": [80, 84, 113, 119, 123, 131, 134, 157, 159, 169, 186, 192, 207, 225, 225, 240, 255, 305, 379, 409, 411, 420, 424, 430, 442, 450, 460, 463, 475, 475, 476, 478, 499, 513, 524, 533, 533, 543, 547, 569, 612, 631]}, "(0, 0, ζ)": {"ζ = 0": [0, 0, 0, 106, 112, 130, 147, 149, 159, 162, 167, 186, 203, 220, 229, 265, 291, 327, 349, 370, 393, 424, 432, 439, 443, 448, 454, 460, 464, 483, 484, 490, 501, 502, 525, 533, 535, 542, 552, 592, 622, 640], "ζ = 1/2*": [56, 57, 104, 112, 117, 134, 135, 141, 142, 168, 171, 194, 211, 212, 227, 259, 276, 316, 364, 393, 415, 425, 426, 429, 440, 444, 447, 461, 463, 478, 482, 492, 499, 518, 521, 532, 535, 539, 556, 582, 618, 636], "ζ = 1": [80, 84, 113, 119, 123, 131, 134, 157, 159, 169, 186, 192, 207, 225, 225, 240, 255, 305, 379, 409, 411, 420, 424, 430, 442, 450, 460, 463, 475, 475, 476, 478, 499, 513, 524, 533, 533, 543, 547, 569, 612, 631]}}, "density_of_states": {"bin_width_cm-1": 40, "percent_of_modes": [0, 2, 8, 11, 8, 8, 4, 2, 0, 5, 9, 14, 11, 10, 4, 5]}, "mean_frequency_cm-1": 352, "mean_frequency_by_element_cm-1": {"Zn": 173, "In": 181, "Rh": 253, "O": 464}, "debye_temperature_of_the_mean_frequency_K": 675, "widest_gap_cm-1": 22, "branch_groups": [{"branches": 18, "range_cm-1": [0, 327], "kinetic_energy_percent": {"Zn": 32, "In": 31, "Rh": 26, "O": 11}}, {"branches": 24, "range_cm-1": [349, 640], "kinetic_energy_percent": {"O": 92}}], "zero_point_energy_meV_per_atom": 65.4, "vibrational_free_energy_meV_per_atom": {"50 K": 65, "100 K": 64, "200 K": 55, "298 K": 39, "600 K": -46, "1000 K": -215}, "vibrational_entropy_J_per_K_mol_atoms": {"50 K": 1.1, "100 K": 4.5, "200 K": 12.2, "298 K": 19.0, "600 K": 34.1, "1000 K": 46.3}, "isochoric_heat_capacity_J_per_K_mol_atoms": {"50 K": 2.7, "100 K": 7.4, "200 K": 15.0, "298 K": 19.2, "600 K": 23.2, "1000 K": 24.3}, "isochoric_specific_heat_at_298_K_J_per_g_K": 0.387, "mean_on_site_force_constant_N_per_m": {"Zn": 138, "In": 305, "Rh": 487, "O": 214}, "rms_displacement_along_one_axis_at_298_K_Å": {"Zn": 0.078, "In": 0.068, "Rh": 0.055, "O": 0.072}, "rms_displacement_along_one_axis_at_0_K_Å": {"Zn": 0.042, "In": 0.033, "Rh": 0.029, "O": 0.051}, "rms_displacement_by_axis_at_298_K_Å": {"Zn": {"a": 0.071, "b": 0.085, "c": 0.078}, "In": {"a": 0.072, "b": 0.062, "c": 0.069}, "Rh": {"a": 0.052, "b": 0.058, "c": 0.055}, "O": {"a": 0.07, "b": 0.074, "c": 0.073}}}, "ground_state": {"method": "r²SCAN", "program": "dft", "energy_above_hull_meV_per_atom": 30, "magnetic_order": "none"}, "notes_on_the_results": {"notes": ["The zone's boundary is listed only where a wave doubles the cell. The softest mode there has 72% of its kinetic energy on In, 14% on O and 11% on Zn, and moves the atoms mostly along b. In moves furthest."]}, "run_times": {"this_property": ["r²SCAN single point, 19 runs (14 atoms, 128 k-points): 12 to 27 s each on 4 vCPUs (AMD EPYC), summing to 7.6 min.", "r²SCAN single point, 46 runs (28 atoms, 64 k-points): 15 to 28 s each on 16 vCPUs (AMD EPYC), summing to 16 min.", "r²SCAN DFPT permittivity and Born charges with their ground state (14 atoms, 5×5×5 k-mesh, further k-points of its own for the field's response): 53 s on 16 vCPUs (AMD EPYC).", "phonopy, phonon spectrum and thermal properties from given force constants (14 atoms): 5 s on 4 vCPUs (AMD EPYC).", "phonopy, phonon density of states from given force constants (14 atoms): 3 s on 4 vCPUs (AMD EPYC).", "phonopy, phonon dispersion from given force constants (14 atoms): 2 s on 4 vCPUs (AMD EPYC).", "Together these used 4.9 vCPU-hours."]}}